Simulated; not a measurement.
{"series": "Ions by the loss of F from MFI2, in the gas", "what_changes": "the central atom, M", "about": "These values are gathered from the members' own records, and the series may have further members that aren't given here. A pair of members is compared in the methods that have both. The methods disagree on it if two put it in opposite orders, each by more than any stated margin, and it's otherwise too close to tell if one is within that margin. Signs are counted likewise. A percentage is null where the mean size is within the margin. Agreement between methods doesn't show that they're right.", "quantities": [{"quantity": "the threshold at 0 K of dissociative attachment, with the electron on what is lost, in eV", "methods_and_checks": ["A threshold is the least energy that an electron has to bring for the parts at rest, with no barrier or resonance calculated, and a negative one means that the step gives out energy. Single points in PySCF, in a triple-zeta basis with diffuse functions (quadruple zeta for CCSD(T)), on ωB97X-D3(BJ) structures, with a shared spin–orbit shift and, unless the value is vertical, zero-point energy. A member may never have been made. Each ion has the lowest form that any start reached. Other isomers weren't searched for, and may lie lower. Thresholds of attachment aren't checked against measurements."], "members": [{"member": "e⁻ + BFI2 → BI2 + F⁻", "ωB97M-V": 3.67, "PBE0-D3(BJ)": 3.5, "r²SCAN-D4": 3.44, "B2GP-PLYP-D3(BJ)": 3.48, "CCSD(T)": 3.5}, {"member": "e⁻ + AlFI2 → AlI2 + F⁻", "ωB97M-V": 3.13, "PBE0-D3(BJ)": 2.95, "r²SCAN-D4": 3.02, "B2GP-PLYP-D3(BJ)": 3.03, "CCSD(T)": 3.17}, {"member": "e⁻ + GaFI2 → GaI2 + F⁻", "ωB97M-V": 1.69, "PBE0-D3(BJ)": 1.64, "r²SCAN-D4": 1.7, "B2GP-PLYP-D3(BJ)": 1.68, "CCSD(T)": 1.8}, {"member": "e⁻ + InFI2 → InI2 + F⁻", "ωB97M-V": 1.13, "PBE0-D3(BJ)": 1.05, "r²SCAN-D4": 1.11, "B2GP-PLYP-D3(BJ)": 1.01, "CCSD(T)": 1.16}, {"member": "e⁻ + CFI2 → CI2 + F⁻", "ωB97M-V": 1.04, "PBE0-D3(BJ)": 1.21, "r²SCAN-D4": 1.17, "B2GP-PLYP-D3(BJ)": 0.93, "CCSD(T)": 0.83}, {"member": "e⁻ + SiFI2 → SiI2 + F⁻", "ωB97M-V": 1.26, "PBE0-D3(BJ)": 1.46, "r²SCAN-D4": 1.62, "B2GP-PLYP-D3(BJ)": 1.34, "CCSD(T)": 1.34}, {"member": "e⁻ + GeFI2 → GeI2 + F⁻", "ωB97M-V": 0.09, "PBE0-D3(BJ)": 0.18, "r²SCAN-D4": 0.31, "B2GP-PLYP-D3(BJ)": 0.07, "CCSD(T)": 0.1}, {"member": "e⁻ + SnFI2 → SnI2 + F⁻", "ωB97M-V": -0.15, "PBE0-D3(BJ)": -0.12, "r²SCAN-D4": 0.04, "B2GP-PLYP-D3(BJ)": -0.29, "CCSD(T)": -0.18}], "agreement": {"margin": 0.05, "all methods": {"on_each_member's_sign": {"agree": 7, "disagree": 0, "too_close_to_tell": 1}, "on_each_pair's_order": {"agree": 27, "disagree": 1}}, "PBE0-D3(BJ) against ωB97M-V": {"on_each_member's_sign": {"agree": 8, "disagree": 0}, "on_each_pair's_order": {"agree": 27, "disagree": 1}, "mean_difference": 0.00125, "mean_absolute_difference_as_percent_of_the_mean_size": 8.0, "mean_absolute_difference_in_changes_between_members_as_percent_of_their_mean_size": 11.2}, "r²SCAN-D4 against ωB97M-V": {"on_each_member's_sign": {"agree": 7, "disagree": 0, "too_close_to_tell": 1}, "on_each_pair's_order": {"agree": 27, "disagree": 1}, "mean_difference": 0.0688, "mean_absolute_difference_as_percent_of_the_mean_size": 10.4, "mean_absolute_difference_in_changes_between_members_as_percent_of_their_mean_size": 14.8}, "B2GP-PLYP-D3(BJ) against ωB97M-V": {"on_each_member's_sign": {"agree": 8, "disagree": 0}, "on_each_pair's_order": {"agree": 28, "disagree": 0}, "mean_difference": -0.0762, "mean_absolute_difference_as_percent_of_the_mean_size": 6.3, "mean_absolute_difference_in_changes_between_members_as_percent_of_their_mean_size": 6.5}, "CCSD(T) against ωB97M-V": {"on_each_member's_sign": {"agree": 8, "disagree": 0}, "on_each_pair's_order": {"agree": 28, "disagree": 0}, "mean_difference": -0.0175, "mean_absolute_difference_as_percent_of_the_mean_size": 5.6, "mean_absolute_difference_in_changes_between_members_as_percent_of_their_mean_size": 8.5}}}, {"quantity": "the threshold at 0 K of dissociative ionisation, in eV", "methods_and_checks": ["A threshold is the least energy that an electron has to bring for the parts at rest, with no barrier or resonance calculated, and a negative one means that the step gives out energy. Single points in PySCF, in a triple-zeta basis with diffuse functions (quadruple zeta for CCSD(T)), on ωB97X-D3(BJ) structures, with a shared spin–orbit shift and, unless the value is vertical, zero-point energy. A member may never have been made. Each ion has the lowest form that any start reached. Other isomers weren't searched for, and may lie lower. The check that follows covers only the members that are marked as within it. On 16 measured thresholds of dissociative ionisation (of halomethanes, three hydrides and three carbonyls), ωB97M-V is off by a mean of 0.25 eV (2.1%), which passes the limit of 3% that was set beforehand, as do its trends."], "members": [{"member": "e⁻ + BFI2 → BI2⁺ + F + 2 e⁻", "ωB97M-V": 13.75, "PBE0-D3(BJ)": 13.61, "r²SCAN-D4": 13.64, "B2GP-PLYP-D3(BJ)": 13.55, "CCSD(T)": 13.64}, {"member": "e⁻ + AlFI2 → AlI2⁺ + F + 2 e⁻", "ωB97M-V": 13.61, "PBE0-D3(BJ)": 13.44, "r²SCAN-D4": 13.61, "B2GP-PLYP-D3(BJ)": 13.5, "CCSD(T)": 13.66}, {"member": "e⁻ + GaFI2 → GaI2⁺ + F + 2 e⁻", "ωB97M-V": 12.44, "PBE0-D3(BJ)": 12.29, "r²SCAN-D4": 12.49, "B2GP-PLYP-D3(BJ)": 12.34, "CCSD(T)": 12.47}, {"member": "e⁻ + InFI2 → InI2⁺ + F + 2 e⁻", "ωB97M-V": 11.86, "PBE0-D3(BJ)": 11.68, "r²SCAN-D4": 11.89, "B2GP-PLYP-D3(BJ)": 11.7, "CCSD(T)": 11.87}, {"member": "e⁻ + CFI2 → CI2⁺ + F + 2 e⁻", "ωB97M-V": 12.56, "PBE0-D3(BJ)": 12.44, "r²SCAN-D4": 12.42, "B2GP-PLYP-D3(BJ)": 12.28, "CCSD(T)": 12.33}, {"member": "e⁻ + SiFI2 → SiI2⁺ + F + 2 e⁻", "ωB97M-V": 13.36, "PBE0-D3(BJ)": 13.25, "r²SCAN-D4": 13.37, "B2GP-PLYP-D3(BJ)": 13.28, "CCSD(T)": 13.36}, {"member": "e⁻ + GeFI2 → GeI2⁺ (rearranged) + F + 2 e⁻", "note": "GeI2⁺ has 1 new I–I contact at a bonding distance (3.13 Å). So this value isn't comparable with an intact ion's.", "ωB97M-V": 12.34, "PBE0-D3(BJ)": 12.22, "r²SCAN-D4": 12.44, "B2GP-PLYP-D3(BJ)": 12.26, "CCSD(T)": 12.38}, {"member": "e⁻ + SnFI2 → SnI2⁺ (rearranged) + F + 2 e⁻", "note": "SnI2⁺ has 1 new I–I contact at a bonding distance (3.15 Å). So this value isn't comparable with an intact ion's.", "ωB97M-V": 11.93, "PBE0-D3(BJ)": 11.73, "r²SCAN-D4": 11.98, "B2GP-PLYP-D3(BJ)": 11.71, "CCSD(T)": 11.91}], "agreement": {"margin": 0.05, "all methods": {"on_each_member's_sign": {"agree": 8, "disagree": 0}, "on_each_pair's_order": {"agree": 23, "disagree": 1, "too_close_to_tell": 4}}, "PBE0-D3(BJ) against ωB97M-V": {"on_each_member's_sign": {"agree": 8, "disagree": 0}, "on_each_pair's_order": {"agree": 27, "disagree": 0, "too_close_to_tell": 1}, "mean_difference": -0.149, "mean_absolute_difference_as_percent_of_the_mean_size": 1.2, "mean_absolute_difference_in_changes_between_members_as_percent_of_their_mean_size": 4.4}, "r²SCAN-D4 against ωB97M-V": {"on_each_member's_sign": {"agree": 8, "disagree": 0}, "on_each_pair's_order": {"agree": 24, "disagree": 1, "too_close_to_tell": 3}, "mean_difference": -0.00125, "mean_absolute_difference_as_percent_of_the_mean_size": 0.5, "mean_absolute_difference_in_changes_between_members_as_percent_of_their_mean_size": 10.7}, "B2GP-PLYP-D3(BJ) against ωB97M-V": {"on_each_member's_sign": {"agree": 8, "disagree": 0}, "on_each_pair's_order": {"agree": 24, "disagree": 1, "too_close_to_tell": 3}, "mean_difference": -0.154, "mean_absolute_difference_as_percent_of_the_mean_size": 1.2, "mean_absolute_difference_in_changes_between_members_as_percent_of_their_mean_size": 9.9}, "CCSD(T) against ωB97M-V": {"on_each_member's_sign": {"agree": 8, "disagree": 0}, "on_each_pair's_order": {"agree": 24, "disagree": 1, "too_close_to_tell": 3}, "mean_difference": -0.0287, "mean_absolute_difference_as_percent_of_the_mean_size": 0.5, "mean_absolute_difference_in_changes_between_members_as_percent_of_their_mean_size": 11.6}}}, {"quantity": "the threshold at 0 K of dissociative attachment, with the electron on what remains, in eV", "methods_and_checks": ["A threshold is the least energy that an electron has to bring for the parts at rest, with no barrier or resonance calculated, and a negative one means that the step gives out energy. Single points in PySCF, in a triple-zeta basis with diffuse functions (quadruple zeta for CCSD(T)), on ωB97X-D3(BJ) structures, with a shared spin–orbit shift and, unless the value is vertical, zero-point energy. A member may never have been made. Each ion has the lowest form that any start reached. Other isomers weren't searched for, and may lie lower. Thresholds of attachment aren't checked against measurements."], "members": [{"member": "e⁻ + BFI2 → BI2⁻ + F", "ωB97M-V": 5.05, "PBE0-D3(BJ)": 5.0, "r²SCAN-D4": 5.06, "B2GP-PLYP-D3(BJ)": 5.09, "CCSD(T)": 4.89}, {"member": "e⁻ + AlFI2 → AlI2⁻ + F", "ωB97M-V": 3.7, "PBE0-D3(BJ)": 3.63, "r²SCAN-D4": 3.9, "B2GP-PLYP-D3(BJ)": 3.84, "CCSD(T)": 3.86}, {"member": "e⁻ + GaFI2 → GaI2⁻ + F", "ωB97M-V": 1.81, "PBE0-D3(BJ)": 1.79, "r²SCAN-D4": 1.96, "B2GP-PLYP-D3(BJ)": 1.95, "CCSD(T)": 1.95}, {"member": "e⁻ + InFI2 → InI2⁻ + F", "ωB97M-V": 1.18, "PBE0-D3(BJ)": 1.08, "r²SCAN-D4": 1.23, "B2GP-PLYP-D3(BJ)": 1.1, "CCSD(T)": 1.19}, {"member": "e⁻ + CFI2 → CI2⁻ + F", "ωB97M-V": 2.17, "PBE0-D3(BJ)": 2.12, "r²SCAN-D4": 2.1, "B2GP-PLYP-D3(BJ)": 2.08, "CCSD(T)": 1.99}, {"member": "e⁻ + SiFI2 → SiI2⁻ + F", "ωB97M-V": 2.89, "PBE0-D3(BJ)": 2.82, "r²SCAN-D4": 3.0, "B2GP-PLYP-D3(BJ)": 2.96, "CCSD(T)": 2.9}, {"member": "e⁻ + GeFI2 → GeI2⁻ + F", "ωB97M-V": 1.53, "PBE0-D3(BJ)": 1.5, "r²SCAN-D4": 1.66, "B2GP-PLYP-D3(BJ)": 1.59, "CCSD(T)": 1.55}, {"member": "e⁻ + SnFI2 → SnI2⁻ + F", "ωB97M-V": 1.24, "PBE0-D3(BJ)": 1.19, "r²SCAN-D4": 1.38, "B2GP-PLYP-D3(BJ)": 1.22, "CCSD(T)": 1.25}], "agreement": {"margin": 0.05, "all methods": {"on_each_member's_sign": {"agree": 8, "disagree": 0}, "on_each_pair's_order": {"agree": 27, "disagree": 0, "too_close_to_tell": 1}}, "PBE0-D3(BJ) against ωB97M-V": {"on_each_member's_sign": {"agree": 8, "disagree": 0}, "on_each_pair's_order": {"agree": 28, "disagree": 0}, "mean_difference": -0.055, "mean_absolute_difference_as_percent_of_the_mean_size": 2.2, "mean_absolute_difference_in_changes_between_members_as_percent_of_their_mean_size": 1.9}, "r²SCAN-D4 against ωB97M-V": {"on_each_member's_sign": {"agree": 8, "disagree": 0}, "on_each_pair's_order": {"agree": 28, "disagree": 0}, "mean_difference": 0.09, "mean_absolute_difference_as_percent_of_the_mean_size": 4.4, "mean_absolute_difference_in_changes_between_members_as_percent_of_their_mean_size": 6.6}, "B2GP-PLYP-D3(BJ) against ωB97M-V": {"on_each_member's_sign": {"agree": 8, "disagree": 0}, "on_each_pair's_order": {"agree": 28, "disagree": 0}, "mean_difference": 0.0325, "mean_absolute_difference_as_percent_of_the_mean_size": 3.3, "mean_absolute_difference_in_changes_between_members_as_percent_of_their_mean_size": 6.8}, "CCSD(T) against ωB97M-V": {"on_each_member's_sign": {"agree": 8, "disagree": 0}, "on_each_pair's_order": {"agree": 27, "disagree": 0, "too_close_to_tell": 1}, "mean_difference": 0.00125, "mean_absolute_difference_as_percent_of_the_mean_size": 3.5, "mean_absolute_difference_in_changes_between_members_as_percent_of_their_mean_size": 8.9}}}]}